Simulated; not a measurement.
{"formula": "PdPt5Cu6", "space_group": "P2/m", "property": "Bader charges", "method": {"name": "r²SCAN, with Bader's analysis of the density", "program": "our DFT code", "known_error": "In our tests on over 100 crystals, our DFT code's and VASP's mean charges of an element differed by 0.01 e in the median, and by about 0.3 e at most, in perchlorates, where our DFT code's match a calculation with all the electrons."}, "notes": ["A Bader charge is not an oxidation state: in a salt it's usually smaller, and in an alloy it also counts how the atoms share the space.", "Our own script averages the atoms' charges, and gives any maximum of the density on a bond between two like atoms of a non-metal or metalloid to those atoms.", "Electrons between the atoms, as in an electride, count as an atom's unless the density has a maximum there.", "The values leave out spin–orbit coupling."], "structure": {"cell": {"a": 4.491, "b": 5.502, "c": 6.551, "beta": 94.93}, "sites": [["Pd", "1a", 0, 0, 0], ["Pt", "1b", 0, 0.5, 0], ["Pt", "2m", 0.3388, 0, 0.6686], ["Pt", "2n", 0.3368, 0.5, 0.669], ["Cu", "2j", 0.5, 0.2503, 0], ["Cu", "4o", 0.1626, 0.2504, 0.3349]], "relaxed_in": "r²SCAN", "starting_structure": "a calculated one from the Alexandria database"}, "values": {"mean_charges_e": {"Pd": -0.15, "Pt": -0.43, "Cu": 0.39}, "mean_basin_volumes_Å3": {"Pd": 14.9, "Pt": 17.0, "Cu": 10.2}}, "ground_state": {"method": "r²SCAN", "program": "our DFT code", "energy_above_hull_meV_per_atom": 25, "magnetic_order": "none"}, "run_times": {"this_property": ["Our DFT code, r²SCAN single point with Bader charges (12 atoms, 550 k-points): 25 s on 16 vCPUs (AMD EPYC)."]}}